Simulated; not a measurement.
{"formula": "MnSc2TiO6", "space_group": "P2_1/c", "property": "electric field gradients and quadrupole couplings", "method": {"name": "r²SCAN+U (U = 1.7 eV on Mn and 1.4 eV on Ti)", "program": "dft", "known_error": "In our tests on 74 crystals, none a known magnet or with a U, 83 quadrupole couplings lay typically 10% from the measured ones, but small ones can be far off, and in four salts with nearly degenerate d orbitals Fe's Mössbauer splittings were mostly 1.6 to 3 times too large."}, "notes": ["The gradients are for atoms at rest. Vzz is the tensor's principal value of largest size. A coupling is the size of eQVzz/h, for the isotope's tabulated quadrupole moment Q (Stone, IAEA, INDC(NDS)-0833, 2021). A site's number counts its element's sites in the structure's order.", "The gradients are those of the magnetic state, whose order, uneven filling of the orbitals or slight distortion can give a site a gradient or an asymmetry that the structure's symmetry forbids. Where it makes a site's atoms differ, the largest is given. An NQR line leaves out the hyperfine field of that order, which would split it.", "The remaining notes are on the crystal's structure and ground state.", "In our tests on oxides of divalent Mn or Ni, the gap in r²SCAN with a U was mostly too narrow, by up to 1.8 eV.", "r²SCAN+U can choose the wrong magnetic order, or give one to a crystal that really has none."], "caution": "Some of these results are doubtful; see the notes after them.", "structure": {"cell": {"a": 5.129, "b": 5.426, "c": 9.223, "beta": 122.31}, "sites": [["Mn", "2a", 0, 0, 0], ["Sc", "4e", 0.2103, 0.0557, 0.7287], ["Ti", "2d", 0.5, 0, 0.5], ["O", "4e", 0.1364, 0.1745, 0.4507], ["O", "4e", 0.2236, 0.7068, 0.3977], ["O", "4e", 0.4213, 0.0921, 0.2724]], "relaxed_in": "r²SCAN+U (U = 1.7 eV on Mn and 1.4 eV on Ti)", "starting_structure": "a calculated one from the Open Quantum Materials Database"}, "values": {"sites": {"Mn": {"Vzz_1e21_V_per_m2": 7.33, "asymmetry": 0.63, "isotope": "55Mn", "quadrupole_coupling_size_MHz": 58.5, "highest_NQR_line_MHz": 16.5}, "Sc": {"Vzz_1e21_V_per_m2": 5.1, "asymmetry": 0.94, "Vzz_axis": "at 68° to its shortest bond (to O)", "isotope": "45Sc", "quadrupole_coupling_size_MHz": 27.1, "highest_NQR_line_MHz": 5.26}, "Ti": {"Vzz_1e21_V_per_m2": -3.57, "asymmetry": 0.59, "isotope": "49Ti", "quadrupole_coupling_size_MHz": 21.3, "highest_NQR_line_MHz": 4.4}, "O1": {"Vzz_1e21_V_per_m2": -1.55, "asymmetry": 0.13, "isotope": "17O", "quadrupole_coupling_size_MHz": 0.963, "highest_NQR_line_MHz": 0.288}, "O2": {"Vzz_1e21_V_per_m2": -1.69, "asymmetry": 0.91, "isotope": "17O", "quadrupole_coupling_size_MHz": 1.04, "highest_NQR_line_MHz": 0.28}, "O3": {"Vzz_1e21_V_per_m2": -1.92, "asymmetry": 0.74, "isotope": "17O", "quadrupole_coupling_size_MHz": 1.19, "highest_NQR_line_MHz": 0.328}}}, "ground_state": {"method": "r²SCAN+U", "program": "dft", "energy_above_hull_meV_per_atom": 74, "magnetic_order": "antiferromagnetic"}, "notes_on_the_results": {"notes": ["Where the asymmetry is near 1, Vzz's sign and axis say little."]}, "run_times": {"this_property": ["r²SCAN+U single point with electric field gradients (40 atoms, 96 k-points, spin-polarised): 64 s on 16 vCPUs (Intel Xeon)."]}}